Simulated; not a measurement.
{"formula": "KLaPdO3", "space_group": "C2/m", "property": "quasiparticle band gap", "method": {"name": "G₀W₀ from r²SCAN with the DFT code's correction for the incomplete basis and the self-energy's off-diagonal terms, without phonons or spin–orbit coupling, but for the values that name the coupling", "program": "The DFT code, with the basis correction and the off-diagonal terms from", "known_error": "In our tests on 13 compounds of Ru, Pd, Os, Ir or Pt, G₀W₀ from r²SCAN with the basis correction and the self-energy's diagonal alone missed 8 measured band gaps by 0.1 eV on average (by 13% in the median) and by 0.3 at worst, and was too wide in 5 and too narrow in 3. It lay from 0.12 eV below to 0.54 eV above the 5 measured optical gaps, which excitons can lower, and differed from them by 10% in the median. Spin–orbit coupling was included in those tests. No compound in those tests contains O, or has a measured gap over 2 eV, so the error may be larger here."}, "notes": ["For the gap with spin–orbit coupling, each band edge is moved as the coupling moves it in r²SCAN.", "Excitons absorb light below this gap: by some tens of meV in a covalent semiconductor, by up to several tenths of an eV in an oxide, and by 1 to 4 eV where molecular ions or separate groups, such as NO₂⁻ or VO₄³⁻, hold them.", "Coordinates of k are in the reciprocal axes of the conventional cell."], "structure": {"cell": {"a": 13.437, "b": 3.987, "c": 7.455, "beta": 105.69}, "sites": [["K", "4i", 0.1415, 0, 0.0654], ["La", "4i", 0.1504, 0, 0.5843], ["Pd", "4i", 0.4935, 0, 0.728], ["O", "4i", 0.0069, 0, 0.3028], ["O", "4i", 0.3338, 0, 0.6375], ["O", "4i", 0.3492, 0, 0.2132]], "relaxed_in": "r²SCAN", "starting_structure": "a measured one from the Crystallography Open Database"}, "values": {"band_gap_eV": 2.15, "gap_type": "indirect", "valence_top_at": "zone-boundary point k = (0.5, 0.5, 0)", "conduction_bottom_at": "zone-boundary point k = (1, 0, 0)", "least_direct_gap_eV": 2.53, "least_direct_gap_at": "zone-boundary point k = (1, 0, 0)", "numerical_error_eV": 0.25, "quasiparticle_weight_at_valence_top": 0.73, "quasiparticle_weight_at_conduction_bottom": 0.75, "gap_between_the_same_states_in_r²SCAN_eV": 0.69, "gap_between_the_same_states_with_bare_exchange_eV": 10.7, "band_gap_with_spin_orbit_eV": 2.16, "least_direct_gap_with_spin_orbit_eV": 2.52}, "ground_state": {"method": "r²SCAN", "program": "dft", "energy_above_hull_meV_per_atom": 0, "band_gap_eV": 0.69, "magnetic_order": "none"}, "notes_on_the_results": {"notes": ["On 72 k-points, with the screening and the empty bands cut off at 100 eV, G₀W₀'s gap is an unconverged 2.00 eV between the two states that form the edges with the basis correction, but before the bands mix. Extrapolating the mesh, from 30 and 72 points, changes that by 0.00 eV. The DFT code's own correction for the incomplete basis, taken from two further runs on that finer mesh, one without it and one with it and with the program's own choice of bands and screening cutoff, changes it by +0.16 eV. The self-energy's off-diagonal terms, which let the bands mix, are from one more run on that mesh, with more bands, and change the gap by −0.01 eV. The numerical error is about ±0.25 eV, mostly from the basis. The basis's share of that error isn't measured for this crystal, but is taken as 40% of the correction, and at least 0.25 eV. That of the mixing is taken as 1% of the gap.", "G₀W₀ more than doubles r²SCAN's gap, so it depends more than usual on that start. In our tests on 14 such crystals (with an extrapolated basis), a start from HSE06 gave 0.1 to 1.3 eV more, with a median of 0.45.", "r²SCAN can mix the empty f levels of La with the d levels, which the off-diagonal terms can undo.", "The weights Z, the gaps between the same states and any remark on the bands' order are for the states before they mix.", "The compact d and f levels of La and Pd converge very slowly with the basis in GW, so where they form a band edge, the gap rests on the DFT code's correction for that basis, and may be off by a few tenths of an eV. Its accuracy isn't established for Pd, where the error may be larger.", "Spin–orbit coupling changes r²SCAN's gap by under 0.02 eV.", "The quasiparticle equation is linearised, but for the off-diagonal terms' effect, which is the difference between its roots with and without them. The weights Z are from the runs without the basis correction.", "The DFT code gives the quasiparticle levels and their correction for the basis, and our own scripts extrapolate them in k-points and interpolate them onto a denser mesh of k-points."]}, "run_times": {"this_property": ["G₀W₀@r²SCAN quasiparticle energies with their ground state, 2 runs (12 atoms, 493 bands, 100 eV screening cutoff): 34 s (30 k-points) and 42 s (72 k-points) on 16 vCPUs.", "r²SCAN single point with band energies, 2 runs (12 atoms, 128 k-points): 19 s (bands at 24 k-points) and 34 s (bands at 2 k-points) on 4 vCPUs (Intel Xeon).", "G₀W₀@r²SCAN quasiparticle energies without the basis correction, with their ground state (12 atoms, 72 k-points, 493 bands, 100 eV screening cutoff): 3.4 min on 4 vCPUs (Intel Xeon).", "G₀W₀@r²SCAN quasiparticle energies with the basis correction, with their ground state (12 atoms, 72 k-points, 337 bands, 100 eV screening cutoff): 4.2 min on 4 vCPUs (Intel Xeon).", "G₀W₀@r²SCAN quasiparticle energies with the basis correction and off-diagonal terms, with their ground state (12 atoms, 72 k-points, 426 bands, 100 eV screening cutoff): 20 min on 4 vCPUs (Intel Xeon).", "r²SCAN+SOC single point with band energies (12 atoms, 80 k-points, with a search for the band edges over many further k-points): 60 s on 16 vCPUs (Intel Xeon).", "Together these used 2.5 vCPU-hours."]}}